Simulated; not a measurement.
{"material": "amorphous Hf₅₇Ti₂₃Mg₂₀ oxide", "nominal_atomic_percent": {"Hf": 20.36, "Mg": 7.14, "O": 64.29, "Ti": 8.21}, "how_its_cells_were_made": "The learned potential PET-MAD-S 1.6 cooled 6 melts of about 98 atoms (starting temperature 4200 to 4500 K) at 93 to 98 K/ps, with its pressure corrected to DFT's, to 45% of their starting temperature, and then to 300 K in a few ps. VASP, in r²SCAN+rVV10 without spin, then relaxed each glass's atoms and volume at 0 K. Springs kept the hot anions from pairing. So fast a quench leaves more disorder than a real glass has, and the composition may really crystallise or unmix.", "cell": "Number 5 of 6. One cell's values scatter about the glass's.", "atoms_in_the_cell": {"Hf": 20, "Mg": 7, "O": 63, "Ti": 8}, "structure": {"method": "A learned potential's quench, last relaxed in r²SCAN+rVV10 by our DFT code.", "cubic_cell_side_angstrom": 10.566, "positions_angstrom": {"Hf": [[6.33, 3.57, 2.0], [7.27, 6.02, 4.82], [0.8, 1.24, 3.76], [0.21, 9.59, 1.12], [2.71, 2.8, 6.46], [5.23, 10.52, 0.45], [10.05, 1.28, 9.51], [6.06, 3.05, 6.2], [9.54, 4.25, 6.79], [1.19, 4.39, 9.28], [3.66, 10.47, 6.24], [7.5, 3.35, 9.44], [5.2, 5.75, 7.5], [5.44, 0.79, 3.61], [2.4, 10.55, 9.25], [10.49, 7.25, 9.27], [1.97, 7.57, 6.69], [8.47, 7.98, 6.98], [3.15, 7.41, 9.92], [8.52, 6.07, 1.66]], "Mg": [[5.32, 7.7, 2.22], [5.72, 8.38, 5.51], [8.18, 2.19, 4.43], [10.24, 3.21, 1.67], [10.13, 0.3, 6.43], [4.08, 5.67, 4.49], [8.51, 9.27, 3.73]], "O": [[4.7, 6.5, 9.22], [8.39, 2.74, 2.46], [10.41, 5.17, 2.09], [5.66, 3.37, 10.45], [9.64, 7.46, 0.56], [1.34, 8.63, 10.11], [4.56, 1.7, 5.7], [0.67, 0.57, 8.06], [7.9, 4.51, 0.51], [7.07, 7.49, 1.15], [6.82, 4.45, 7.9], [10.53, 8.08, 7.4], [1.87, 6.51, 8.42], [7.16, 1.3, 6.02], [8.51, 10.05, 7.34], [3.02, 3.76, 9.69], [0.9, 7.1, 5.0], [5.53, 7.03, 4.05], [2.45, 9.05, 5.26], [3.87, 9.28, 10.15], [6.5, 7.08, 6.84], [7.67, 8.29, 5.12], [3.18, 3.83, 4.84], [3.65, 6.54, 6.3], [8.25, 1.68, 10.51], [5.23, 9.67, 2.17], [6.17, 2.72, 3.94], [4.46, 4.32, 2.35], [3.84, 1.24, 10.3], [3.49, 7.13, 1.35], [0.83, 7.81, 2.4], [5.51, 9.84, 7.16], [1.45, 5.96, 0.07], [5.64, 4.92, 5.5], [7.54, 0.41, 3.52], [9.96, 1.72, 5.06], [8.73, 9.53, 1.77], [10.01, 5.35, 8.64], [6.17, 1.93, 8.37], [3.7, 1.64, 2.97], [7.97, 3.86, 5.54], [2.17, 5.54, 3.32], [8.38, 7.67, 8.99], [10.1, 1.0, 2.05], [4.8, 9.86, 4.73], [0.18, 3.07, 10.33], [7.12, 5.19, 2.92], [1.11, 3.66, 7.36], [8.89, 6.12, 6.27], [10.28, 9.71, 4.67], [0.03, 4.41, 5.03], [4.34, 3.72, 7.45], [9.52, 9.91, 10.05], [3.27, 1.32, 7.89], [1.53, 10.12, 2.78], [1.12, 0.58, 0.09], [6.77, 9.88, 9.96], [9.02, 6.65, 3.6], [9.04, 2.67, 8.15], [2.02, 1.14, 5.45], [6.19, 1.45, 1.61], [1.3, 2.9, 2.79], [2.8, 9.13, 7.74]], "Ti": [[6.87, 0.36, 7.52], [8.2, 1.0, 1.8], [4.38, 2.7, 9.27], [1.84, 6.41, 1.81], [3.12, 3.32, 3.08], [1.14, 8.8, 4.05], [0.12, 5.74, 3.94], [8.03, 8.67, 10.57]]}}, "density": {"method": "The volume that VASP's r²SCAN+rVV10 gave after the learned potential's quench.", "known_error": "It was 4% from the measured density (root mean square) in 45 oxide glasses and dense films.", "g_per_cm3": 7.22}, "thermal_conductivity": {"method": "Calculated by the harmonic theory of Allen and Feldman, in r²SCAN+rVV10 without spin, by our plane-wave PAW DFT code. That relaxed the cell's atoms again at its volume, to 0.003 eV/Å, and found its force constants by perturbation theory, at 500 eV and Γ. They were interpolated to 4×4×4 wavevectors, with the long-ranged forces of the Born charges. A mode's diffusivity sums its couplings to the others by the heat flux, and we gave that sum's delta function a Gaussian's standard deviation of 1.2 meV, which is four spacings of the lower half of the modes. The modes have Bose–Einstein statistics, and the structure is frozen at every temperature. Anharmonicity, the long free paths of sound waves, any electrons' heat and a film's interfaces are left out.", "known_error": "It usually reads low, and it failed its check on films. For about 55 bulk oxide glasses at room temperature, it gave a median 0.8 of the measured value, and 0.65 to 1.1 for eight in ten. About a quarter of those were measured as diffusivities, which we multiplied by our own heat capacities. For 19 oxide and nitride films the median was 0.8 too, but that range was 0.5 to 1.6, and it predicted the changes between one laboratory's films no better than assuming none. In–Zn and In–Ga–Zn oxides read 0.45 to 0.75, and no oxide of Hf or Zr could be checked. Other temperatures are nearly unchecked, and the cold values can be much lower still, as Si₃N₄'s was at 100 K.", "at_300_k_w_per_m_k": 0.829, "along_x_y_and_z_at_300_k_w_per_m_k": [0.832, 0.809, 0.845], "by_temperature_w_per_m_k": {"100 K": 0.381, "150 K": 0.543, "200 K": 0.669, "250 K": 0.761, "300 K": 0.829, "400 K": 0.914, "500 K": 0.963, "600 K": 0.992}}, "dielectric_response": {"method": "Perturbation theory in r²SCAN+rVV10 by our DFT code, on a shifted 2×2×2 mesh, with the ions' part from the harmonic modes at Γ. One soft mode can dominate that part in a cell.", "known_error": "These weren't themselves checked against measurements. In 356 oxide cells both constants were a median 2% above those of a method in VASP, whose static constant erred by about 25% against measured oxides. That one was 1.6 to 1.8 times too high for five of nine films with much La or Zr, and only 0.4 to 0.6 of the four highest measured constants, those of Nb₂O₅, SrTa₂O₆, LaLuO₃ and a bismuth borate.", "electronic_dielectric_constant": 4.27, "static_dielectric_constant": 17.6, "mean_born_charges_e": {"Hf": 5.0, "Mg": 2.22, "O": -2.4, "Ti": 4.46}}, "run_times": ["r²SCAN+rVV10 relaxation, perturbation theory with a field and Allen–Feldman sums in our DFT code (98 atoms): 884 s on 16 vCPUs (AMD EPYC)."]}